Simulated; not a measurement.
{"film": "silicon-rich hydrogenated amorphous silicon nitride (SiN:H) with 13% H", "guest": "Co", "method": "Plane-wave PAW DFT in our DFT code, at Γ, in fixed periodic cells with one added atom of the guest. Many starts were proposed by a learned potential, and r²SCAN found every structure here, with a cutoff of 330 eV, coarse grids and a held total spin. Energies are single points at those structures, with a free spin and the program's search for lower electronic states, in r²SCAN, r²SCAN+rVV10 and PBEsol at 570 eV, and in HSE06 and DD-PBE0 at 510 eV. (The cutoffs are smooth, and the program's warnings quote their upper ends, 10% higher.) Another method may prefer another site, spin or path than r²SCAN's. DD-PBE0 is PBE0 with 1/ε∞ of exact exchange, here 0.25. A full shell with a wide gap was tested for a magnetic state only in r²SCAN. There is no spin–orbit coupling, and no thermal or zero-point term. A cell's highest filled and lowest empty Kohn–Sham levels are given where they lie at the guest, shifted for its images, which can put them outside the gap.", "cells": "The film is modelled by 5 periodic cells, with no surface, which were chosen from 12 for a low energy and a wide gap. Each was built from chosen groups, with no dangling bond, by Wooten, Winer and Weaire's bond switching on our own rough springs, at a chosen 2.6 g/cm³, so its chemistry is assumed, and a deposited film has more defects. The learned potential PET-MAD-S 1.6 then relaxed each, with or without a brief anneal, and kept whichever of 50 or more local disturbances lowered it, and r²SCAN+rVV10 relaxed it to zero stress. This record uses 2 of them.", "check_against_measurements": "We found no measured energy of solution or charge level to check these against. Ten ions' bonds in silica, two silicate glasses and As₂Se₃ were a mean of 3.7% from those in X-ray absorption, and mostly too long, which missed our mark of 3%. The measured ions have compensating charges nearby, which these lack, and six are in a glass of another composition.", "known_errors": "Cells scatter by a median 0.14 eV, and in 10 trials another seed's first search moved the stablest energy by a mean of 0.15 eV (each about 6% of a typical one), and at worst by 0.65 eV. In cells four times as large, 9 energies at charge +1 moved by a mean of 0.02 eV (about 1%), 16 at +2 by 0.10 eV (2%), and 10 at higher charges by 0.25 eV (5%), and at worst by 0.53 eV. About a tenth of charged sites have a potential that is centred away from the guest, and can be further off. VASP's r²SCAN, at the same structures, differed from 21 energies of solution by a mean of 0.04 eV (1.5%). A search twice as hard found a site over 0.1 eV lower for 16 of 81 charges, and ended that much higher for 3. Real films have rarer and deeper sites, and other defects, than a few small cells do, and their density may differ.", "film_alone": {"atoms_in_a_cell": {"Si": 52, "N": 56, "H": 16}, "density_g_per_cm3": 2.63, "r²SCAN_permittivity_at_Γ_as_a_median_of_three_cells": {"static": 7.06, "optical": 4.07}, "gap_at_Γ_eV": {"r²SCAN": 2.62, "r²SCAN+rVV10": 2.59, "PBEsol": 2.21, "HSE06": 3.29, "DD-PBE0": 4.03}, "flaws_summed_over_these_cells": {"Si with 3 bonds": 2}}, "definitions": "An energy of solution is that of moving one atom from its own crystal (ferromagnetic hcp Co, relaxed in each semilocal method on a dense mesh), or from the vacuum, to the lowest site found in a cell. Any electrons go to or from the middle of that method's gap. A real contact sets another Fermi level, and each eV higher adds the charge × 1 eV, so a negative energy needn't mean that the metal dissolves. A charge is the whole cell's, and needn't be the guest's oxidation state. Its images are corrected by Kumagai and Oba's scheme. Charges from −1 to +3 were tried. A learned potential relaxed over 100 starts in a cell, in its voids and its bonds, and at each charge r²SCAN relaxed the lowest few and some others. In cell 1 r²SCAN also started from low sites found there for Cu. The guest replaces no atom, so a slow reaction with the film could end lower. A charge has values only if r²SCAN leaves no loose electron, hole or spin in the film in at least half of the cells, though the film's own bonds may take up or give a pair of electrons. A level under 0 or over the gap lies in a band. Two of the film's atoms count as bonded up to 0.33 Å over their covalent radii's sum, unless both are Si, Ge, B or P and they share two or more N, O or C neighbours. A bond is listed as broken or made only if their distance also changes by over 0.5 Å, and a metal's contacts with metals, Si or Ge aren't listed.", "stablest_charge_at_mid-gap": {"r²SCAN": "−1", "r²SCAN+rVV10": "−1", "PBEsol": "−1", "HSE06": "−1"}, "its_mean_energy_of_solution_eV": {"from_its_crystal": {"r²SCAN": 0.88, "r²SCAN+rVV10": 0.85, "PBEsol": 1.06}, "from_the_free_atom": {"r²SCAN": -3.74, "r²SCAN+rVV10": -4.04, "PBEsol": -4.76, "HSE06": -2.35, "DD-PBE0": -2.37}}, "references'_moments_μB": {"the_free_atom": 3.0, "an_atom_of_its_crystal": {"r²SCAN": 1.8, "r²SCAN+rVV10": 1.7, "PBEsol": 1.6}}, "mean_charge_levels_over_the_valence_edge_eV": {"r²SCAN": {"+3/+2": -0.48, "+2/+1": -0.39, "+1/−1": 1.02}, "r²SCAN+rVV10": {"+3/+2": -0.49, "+2/+1": -0.38, "+1/−1": 1.0}, "PBEsol": {"+3/+2": -0.64, "+2/+1": -0.52, "+1/−1": 0.92}, "HSE06": {"+3/+2": -0.29, "+2/+1": 0.12, "+1/0": 1.46, "0/−1": 1.59}, "DD-PBE0": {"+3/+2": 0.09, "+2/+1": 0.48, "+1/0": 1.83, "0/−1": 1.96}}, "methods_agree_on": {"the_stablest_charge": true, "the_sign_from_its_crystal": true, "the_sign_from_the_free_atom": true}, "by_charge": {"−1": {"mean_from_its_crystal_eV": {"r²SCAN": 0.88, "r²SCAN+rVV10": 0.85, "PBEsol": 1.06}, "mean_from_the_free_atom_eV": {"r²SCAN": -3.74, "r²SCAN+rVV10": -4.04, "PBEsol": -4.76, "HSE06": -2.35, "DD-PBE0": -2.37}, "r²SCAN_lowest_sites": {"cell 1": {"from_its_crystal_eV": 1.7, "charge_correction_in_that_eV": 0.21, "film's_bonds_changed": {"broken": {"Si–N": 2}, "made": {"Si–N": 1}}, "neighbours_Å": "H 1.76, N 2.12, N 2.25, Si 2.31", "cell's_moment_μB": 2.0, "guest's_Hirshfeld_moment_μB": 1.82, "highest_filled_level": {"over_the_film's_valence_edge_eV": 1.37, "share_on_the_guest": 0.65}, "atoms_within_3.6_Å_of_the_guest_xyz": "H 1.46 0.03 -0.98; N -0.89 -0.67 -1.80; N 0.35 -2.22 -0.08; Si -1.95 0.10 1.24; H 0.72 2.02 0.95; Si 1.76 -1.46 -0.78; Si -1.11 -2.21 -1.14; H 2.24 1.69 -1.26; Si 0.49 -3.01 1.42; H 2.94 -1.26 1.09; Si -0.84 -0.08 -3.35; Si -3.34 0.94 -0.37; H 1.60 -2.33 2.13; N 3.19 -1.61 0.17; Si -2.47 -2.12 1.50"}, "cell 2": {"from_its_crystal_eV": 0.07, "charge_correction_in_that_eV": 0.23, "film's_bonds_changed": {"broken": {"Si–Si": 1, "Si–N": 1}}, "neighbours_Å": "H 1.59, N 2.05, Si 2.08, Si 2.20, Si 2.24, Si 2.40", "cell's_moment_μB": 0, "highest_filled_level": {"over_the_film's_valence_edge_eV": 0.91, "share_on_the_guest": 0.34}, "lowest_empty_level": {"over_the_film's_valence_edge_eV": 3.02, "share_on_the_guest": 0.22}, "atoms_within_3.6_Å_of_the_guest_xyz": "H -1.12 0.33 -1.07; N 1.34 1.11 -1.08; Si 1.38 -1.38 0.72; Si -0.97 -1.27 1.52; Si -0.58 1.66 1.39; Si -2.05 -0.90 -0.49; Si 0.26 -1.93 -1.39; Si 1.90 2.23 0.05; N 0.31 -2.49 1.54; Si 1.23 0.58 -2.68; H -1.46 2.57 0.58; N 0.99 2.44 1.56; N -1.50 -2.30 -1.42; N 0.71 -1.10 -2.85"}}}, "0": {"mean_from_its_crystal_eV": {"r²SCAN+rVV10": 1.16, "PBEsol": 1.36}, "mean_from_the_free_atom_eV": {"r²SCAN": -3.43, "r²SCAN+rVV10": -3.73, "PBEsol": -4.46, "HSE06": -2.3, "DD-PBE0": -2.31}, "r²SCAN_lowest_sites": {"cell 1": {"from_its_crystal_eV": 1.64, "film's_bonds_changed": {"broken": {"Si–N": 2}, "made": {"Si–N": 1}}, "neighbours_Å": "H 1.89, N 1.99, Si 2.29, N 2.38", "cell's_moment_μB": 3.0, "guest's_Hirshfeld_moment_μB": 2.31, "lowest_empty_level": {"over_the_film's_valence_edge_eV": 1.29, "share_on_the_guest": 0.52}, "atoms_within_3.6_Å_of_the_guest_xyz": "H 1.72 -0.18 -0.76; N -0.64 -0.84 -1.69; H 0.92 1.82 1.04; Si -1.79 -0.11 1.43; N 0.56 -2.31 0.07; Si 2.01 -1.67 -0.66; Si -0.87 -2.40 -1.02; H 2.47 1.55 -1.22; Si -3.10 0.79 -0.27; Si -0.62 -0.26 -3.26; N -2.41 -2.64 -0.13"}, "cell 2": {"film's_bonds_changed": {"broken": {"Si–Si": 1, "Si–N": 1, "Si–H": 1}, "made": {"N–H": 1}}, "neighbours_Å": "H 1.62, N 2.07, Si 2.13, Si 2.22, Si 2.27, Si 2.39, Si 2.42", "cell's_moment_μB": 1.0, "guest's_Hirshfeld_moment_μB": 0.68, "highest_filled_level": {"over_the_film's_valence_edge_eV": 0.56, "share_on_the_guest": 0.3}, "lowest_empty_level": {"over_the_film's_valence_edge_eV": 2.06, "share_on_the_guest": 0.43}, "atoms_within_3.6_Å_of_the_guest_xyz": "H -1.18 0.21 -1.10; N 1.27 1.22 -1.09; Si 1.48 -1.32 0.77; Si -0.97 -1.28 1.54; Si -0.63 1.64 1.43; Si -2.09 -0.97 -0.49; Si 1.95 1.25 0.60; Si 0.27 -1.98 -1.35; H 0.76 2.11 -1.14; N 0.38 -2.42 1.60; N 1.01 2.31 1.62; H -1.40 2.60 0.58; Si 1.21 0.51 -2.74; N -1.49 -2.36 -1.38; N 0.69 -1.15 -2.82"}}}, "+1": {"mean_from_its_crystal_eV": {"r²SCAN": 1.47, "r²SCAN+rVV10": 1.43, "PBEsol": 1.43}, "mean_from_the_free_atom_eV": {"r²SCAN": -3.16, "r²SCAN+rVV10": -3.46, "PBEsol": -4.39, "HSE06": -2.11, "DD-PBE0": -2.12}, "r²SCAN_lowest_sites": {"cell 1": {"from_its_crystal_eV": 1.84, "charge_correction_in_that_eV": 0.24, "film's_bonds_changed": "none", "neighbours_Å": "H 1.74, N 2.19, Si 2.34", "cell's_moment_μB": 2.0, "guest's_Hirshfeld_moment_μB": 1.83, "lowest_empty_level": {"over_the_film's_valence_edge_eV": 1.46, "share_on_the_guest": 0.85}, "atoms_within_3.6_Å_of_the_guest_xyz": "H 0.08 -1.74 0.00; N -0.45 1.98 -0.83; Si 0.79 -1.59 1.45; Si 0.64 0.94 2.05; N -2.53 0.61 0.29; Si -2.05 2.26 -0.05; N -0.87 0.48 2.90; Si 0.90 2.93 -0.17; Si -2.35 -0.02 1.99; N 0.62 2.67 1.53; N -2.29 -1.70 1.57; Si -3.25 -0.44 -0.96; N -2.26 -0.92 -2.41; N 2.34 2.30 -1.05; N 2.41 -2.13 1.39; Si -0.54 2.38 -2.56"}, "cell 2": {"from_its_crystal_eV": 1.09, "charge_correction_in_that_eV": 0.23, "film's_bonds_changed": {"broken": {"Si–Si": 1, "Si–N": 1, "Si–H": 1}, "made": {"N–H": 1}}, "neighbours_Å": "H 1.60, N 2.04, Si 2.07, Si 2.25, Si 2.27, Si 2.28, Si 2.51", "cell's_moment_μB": 0, "lowest_empty_level": {"over_the_film's_valence_edge_eV": 1.29, "share_on_the_guest": 0.35}, "atoms_within_3.6_Å_of_the_guest_xyz": "H -1.25 0.19 -0.98; N 1.03 1.25 -1.24; Si 1.27 -1.52 0.63; Si -1.09 -1.29 1.49; Si 1.68 1.47 0.41; Si -0.80 1.66 1.34; H 0.36 2.02 -1.31; Si 0.10 -2.04 -1.46; Si -2.26 -0.99 -0.52; N 0.16 -2.54 1.47; N 0.76 2.52 1.42; H -1.68 2.44 0.41; Si 1.04 0.49 -2.88; N 0.50 -1.17 -2.90; N -1.65 -2.36 -1.40"}}}, "+2": {"mean_from_its_crystal_eV": {"r²SCAN": 3.16, "r²SCAN+rVV10": 3.1, "PBEsol": 3.05}, "mean_from_the_free_atom_eV": {"r²SCAN": -1.46, "r²SCAN+rVV10": -1.79, "PBEsol": -2.77, "HSE06": -0.59, "DD-PBE0": -0.59}, "r²SCAN_lowest_sites": {"cell 1": {"from_its_crystal_eV": 3.48, "charge_correction_in_that_eV": 0.95, "film's_bonds_changed": "none", "neighbours_Å": "H 1.76, N 2.11, N 2.12, N 2.20, N 2.53", "cell's_moment_μB": 3.0, "guest's_Hirshfeld_moment_μB": 2.53, "lowest_empty_level": {"over_the_film's_valence_edge_eV": -0.4, "share_on_the_guest": 0.77}, "atoms_within_3.6_Å_of_the_guest_xyz": "H 0.79 -1.03 -1.19; N -0.37 -0.43 2.03; N -2.04 0.09 -0.58; N 0.96 1.98 0.17; N 2.15 -0.24 1.30; H 1.29 0.88 -2.15; Si 1.13 -1.29 2.24; Si -0.65 2.78 0.49; Si -2.09 1.81 -0.96; Si 2.12 1.51 1.48; Si 0.91 -2.57 -1.45; Si 1.65 2.17 -1.50; H 2.98 -0.67 0.88; Si -0.30 1.17 2.94; N 1.12 -2.79 1.40; N -1.26 2.28 2.07; Si -1.74 -1.49 2.44; Si -2.67 -0.89 -1.88; N -0.52 -3.27 -0.84; Si -3.41 0.16 0.62; N -1.30 2.32 -2.37"}, "cell 2": {"from_its_crystal_eV": 2.85, "charge_correction_in_that_eV": 0.74, "film's_bonds_changed": {"broken": {"Si–Si": 1, "Si–N": 1, "Si–H": 1}, "made": {"N–H": 1}}, "neighbours_Å": "H 1.60, N 2.04, Si 2.07, Si 2.25, Si 2.27, Si 2.29, Si 2.50", "cell's_moment_μB": 1.0, "atoms_within_3.6_Å_of_the_guest_xyz": "H -1.25 0.19 -0.98; N 1.04 1.24 -1.25; Si 1.27 -1.50 0.63; Si -1.09 -1.29 1.49; Si 1.68 1.47 0.41; Si -0.81 1.67 1.34; H 0.36 2.01 -1.31; Si 0.11 -2.03 -1.46; Si -2.26 -0.99 -0.51; N 0.18 -2.52 1.50; N 0.75 2.52 1.42; H -1.69 2.44 0.41; Si 1.03 0.49 -2.88; N 0.51 -1.18 -2.91; N -1.65 -2.36 -1.40"}}}, "+3": {"mean_from_its_crystal_eV": {"r²SCAN": 4.96, "r²SCAN+rVV10": 4.88, "PBEsol": 4.8}, "mean_from_the_free_atom_eV": {"r²SCAN": 0.33, "r²SCAN+rVV10": -0.01, "PBEsol": -1.02, "HSE06": 1.34, "DD-PBE0": 1.33}, "r²SCAN_lowest_sites": {"cell 1": {"from_its_crystal_eV": 5.17, "charge_correction_in_that_eV": 1.72, "film's_bonds_changed": {"broken": {"Si–Si": 1}}, "neighbours_Å": "H 1.72, N 2.18, Si 2.33", "cell's_moment_μB": 2.0, "guest's_Hirshfeld_moment_μB": 1.83, "lowest_empty_level": {"over_the_film's_valence_edge_eV": 0.7, "share_on_the_guest": 0.62}, "atoms_within_3.6_Å_of_the_guest_xyz": "H 0.05 -1.72 -0.01; N -0.49 1.96 -0.82; Si 0.77 -1.59 1.46; Si 0.60 0.94 2.05; N -2.58 0.57 0.26; Si 0.86 2.93 -0.17; Si -2.09 2.23 -0.06; N -0.92 0.47 2.89; Si -2.38 -0.01 1.98; N 0.57 2.67 1.52; N -2.33 -1.70 1.59; N 2.28 2.29 -1.06; N 2.38 -2.14 1.39; Si -3.35 -0.49 -0.94; Si -0.60 2.34 -2.55"}, "cell 2": {"from_its_crystal_eV": 4.74, "charge_correction_in_that_eV": 1.72, "film's_bonds_changed": "none", "neighbours_Å": "H 1.59, H 1.66, N 2.08, Si 2.15, Si 2.37, Si 2.91", "cell's_moment_μB": 0.0, "guest's_Hirshfeld_moment_μB": 0.71, "atoms_within_3.6_Å_of_the_guest_xyz": "H -0.59 0.13 -1.47; H -0.60 1.52 0.25; N 1.92 0.33 -0.70; Si -1.66 -0.98 -0.93; Si -0.25 -1.32 1.68; Si 0.03 1.39 1.73; Si 1.88 -1.44 0.22; Si 0.70 -2.38 -1.51; N 0.93 -2.48 1.44; Si 2.46 1.80 0.18; N -1.08 -2.51 -1.40; N 1.57 2.08 1.69; Si 1.70 0.25 -2.59; N 1.16 -1.39 -2.85; N -3.24 -0.40 -1.20; H -3.09 1.61 0.52; N -0.94 -1.25 3.22"}}}}, "doubts": ["Some of these results are doubtful; see the notes after them."], "notes_on_the_results": {"doubts": ["No lower charge than the stablest was tried.", "At charge −1, the cells' sites rank quite differently in PBEsol, HSE06 and DD-PBE0 than in r²SCAN, so the mean there is probably too high, and its levels unsure.", "At charge 0 in cell 2, the film ends 0.54 eV lower in r²SCAN once the guest is taken out again, and that gain isn't counted.", "At charge 0, the cells' sites rank quite differently in PBEsol than in r²SCAN, so the mean there is probably too high, and its levels unsure.", "At charge +1 in cell 2, the film ends 0.54 eV lower in r²SCAN once the guest is taken out again, and that gain isn't counted.", "At charge +1, the cells' sites rank quite differently in PBEsol, HSE06 and DD-PBE0 than in r²SCAN, so the mean there is probably too high, and its levels unsure.", "At charge +2 in cell 2, in r²SCAN, r²SCAN+rVV10, PBEsol, HSE06 and DD-PBE0, a hole lies in the film, or in a new bond between its anions.", "At charge +2 in cell 2, the film ends 0.54 eV lower in r²SCAN once the guest is taken out again, and that gain isn't counted.", "At charge +2, the cells' sites rank quite differently in PBEsol, HSE06 and DD-PBE0 than in r²SCAN, so the mean there is probably too high, and its levels unsure.", "At charge +3 in cell 2, in r²SCAN, r²SCAN+rVV10, PBEsol, HSE06 and DD-PBE0, a hole lies in the film, or in a new bond between its anions.", "At charge +3 in cell 2, the state in r²SCAN, r²SCAN+rVV10, PBEsol, HSE06 and DD-PBE0 has a moment of about 0 μB, but the structure was found with 2.", "At charge +3, the cells' sites rank quite differently in PBEsol, HSE06 and DD-PBE0 than in r²SCAN, so the mean there is probably too high, and its levels unsure."]}, "run_times": ["the guest's starting places, by geometry alone, 2 runs: 13 s each on 4 vCPUs (AMD EPYC).", "relaxations with a learned potential, and not DFT, 20 runs (125 atoms): 6 to 33 s each on one shared H100.", "relaxations at each charge, in r²SCAN at the searches' cutoff, in our DFT code, 2 runs (125 atoms): 3,209 to 4,920 s each on 16 vCPUs (AMD EPYC 9755, Intel Xeon).", "relaxations at each charge, in r²SCAN at the searches' cutoff, in our DFT code, 5 runs (125 atoms): 209 to 1,597 s each on 4 vCPUs (AMD EPYC 9755, AMD EPYC 9845).", "single points in r²SCAN, then r²SCAN+rVV10, then PBEsol, with the search for lower states, in our DFT code, 12 runs (124 to 125 atoms): 68 to 588 s each on 8 vCPUs (AMD EPYC, AMD EPYC 9755, Intel Xeon).", "single points in HSE06, then DD-PBE0, with the search for lower states, in our DFT code, 2 runs (124 atoms): 13 to 14 s each on one H200.", "relaxations of the film with the guest taken out, in r²SCAN at the searches' cutoff, in our DFT code, 2 runs (124 atoms): 740 to 854 s each on 4 vCPUs (Intel Xeon).", "single points in r²SCAN, with the search for lower states, in our DFT code, 2 runs (124 atoms): 97 to 223 s each on 8 vCPUs (AMD EPYC, Intel Xeon).", "single points in HSE06, then DD-PBE0, with the search for lower states, in our DFT code, 10 runs (125 atoms): 24 to 48 s each on one H100.", "the free atom in r²SCAN, in our DFT code (1 atoms): 367 s on 8 vCPUs (AMD EPYC).", "the free atom in r²SCAN+rVV10, in our DFT code (1 atoms): 169 s on 8 vCPUs (AMD EPYC).", "the free atom in PBEsol, in our DFT code (1 atoms): 37 s on 8 vCPUs (AMD EPYC).", "the free atom in HSE06, in our DFT code (1 atoms): 197 s on 8 vCPUs (AMD EPYC).", "the free atom in DD-PBE0, in our DFT code (1 atoms): 177 s on 8 vCPUs (AMD EPYC).", "the guest's own crystal, relaxed in r²SCAN, in our DFT code (2 atoms): 24 s on 8 vCPUs (AMD EPYC).", "the guest's own crystal, relaxed in r²SCAN+rVV10, in our DFT code (2 atoms): 17 s on 8 vCPUs (AMD EPYC).", "the guest's own crystal, relaxed in PBEsol, in our DFT code (2 atoms): 10 s on 8 vCPUs (AMD EPYC)."]}